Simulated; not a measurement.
{"formula": "SrYMgIn", "space_group": "F-43m", "property": "band gap", "method": {"name": "HSE06, without phonons or spin–orbit coupling", "program": "dft", "known_error": "In our tests HSE06 closed several narrow gaps, of up to 0.3 eV, and an optical one of 0.75 eV. A zero can also be false where the real crystal has a lower symmetry."}, "values": {"band_gap_eV": 0.0, "band_gap_with_spin_orbit_eV": null}, "structure": {"cell": {"a": 7.833}, "sites": [["Sr", "4a", 0, 0, 0], ["Y", "4b", 0.5, 0.5, 0.5], ["Mg", "4c", 0.25, 0.25, 0.25], ["In", "4d", 0.75, 0.75, 0.75]], "relaxed_in": "r²SCAN", "starting_structure": "a calculated one from the Alexandria database"}, "ground_state": {"method": "r²SCAN", "program": "dft", "energy_above_hull_meV_per_atom": 89, "band_gap_eV": 0.0, "magnetic_order": "none"}, "notes_on_the_results": {"notes": ["HSE06 with spin–orbit coupling wasn't run, since so plain a metal would have no gap with it either."]}, "run_times": {"this_property": ["HSE06 single point with band energies (4 atoms, 5×5×5 k-mesh, bands at 8 k-points): 31 s on 16 vCPUs (Intel Xeon)."]}}